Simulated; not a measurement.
{"formula": "NaAuS4O14", "space_group": "P2_1/c", "property": "orbital make-up of the electronic states", "method": {"name": "r²SCAN, with Löwdin's projections of the states", "program": "our DFT code", "known_error": "In our tests on 61 crystals, our DFT code and VASP agreed within 0.05 eV on a centre and 1 point on a share nine times in ten, but another choice of orbitals often changes a share by 10 to 60% of itself, and typically moves a centre by 0.1 eV, or by 0.3 for an early metal's d and 0.7 for a metal's p."}, "notes": ["Our DFT code projects the states on free atoms' orbitals, made orthogonal by Löwdin's method, and our own script averages over energy, so counts and shares are approximate.", "A shell's centre is the mean energy of the middle 80% of its filled states, over all its element's atoms, and its marks are the means around their 10% and 90% points. Its count includes its share of the bonds, so a formally empty shell has one too.", "Energies are from the valence-band top, and states are counted down to −12 eV. A shell may have gaps between its marks, so its centre is a mean and needn't be a level. Weight in a distant band can pull a mark far out, and the centre too.", "The shares of the highest filled and the lowest empty state are means over any states that are degenerate with them. Those within 0.3 eV can differ, since a flatter band nearby can outweigh that state.", "The rest of the states lies in shells that aren't named, such as most elements' outer s, or in no orbital, as between the atoms. Most metals' empty p shells aren't projected on, so their neighbours' counts and shares take in part of that weight.", "These states are calculated without spin–orbit coupling, which would split Au 5d.", "The remaining notes are on the crystal's structure and ground state.", "In our tests on compounds of Rh, Ir, Pd, Pt or Au with oxygen or a halogen, the gap in r²SCAN was typically 30 to 50% narrower than HSE06's, which may itself be too wide."], "caution": "Some of these results are doubtful; see the notes after them.", "structure": {"cell": {"a": 5.423, "b": 12.017, "c": 9.883, "beta": 113.67}, "sites": [["Na", "2a", 0, 0, 0], ["Au", "2d", 0.5, 0, 0.5], ["S", "4e", 0.2857, 0.0357, 0.7403], ["S", "4e", 0.351, 0.2259, 0.5821], ["O", "4e", 0.0714, 0.0015, 0.7795], ["O", "4e", 0.1853, 0.1559, 0.6635], ["O", "4e", 0.1813, 0.1805, 0.0233], ["O", "4e", 0.2765, 0.538, 0.1128], ["O", "4e", 0.3229, 0.1497, 0.4529], ["O", "4e", 0.3784, 0.7387, 0.8148], ["O", "4e", 0.4493, 0.5481, 0.6482]], "relaxed_in": "r²SCAN", "starting_structure": "a measured one from the Crystallography Open Database"}, "values": {"filled_shells": {"Au 5d": {"electrons_per_atom": 8.9, "centre_eV": -3.3, "lower_mark_eV": -6.9, "upper_mark_eV": -1.1}, "S 3p": {"electrons_per_atom": 1.4, "centre_eV": -6.32, "lower_mark_eV": -10.7, "upper_mark_eV": -2.8}, "O 2p": {"electrons_per_atom": 4.8, "centre_eV": -2.95, "lower_mark_eV": -7.2, "upper_mark_eV": -0.5}}, "shares_within_0.3_eV_of_the_valence_band_top_percent": {"O 2p": 87, "Au 5d": 12, "the rest": 1}, "shares_within_0.3_eV_of_the_conduction_band_bottom_percent": {"O 2p": 51, "Au 5d": 41, "S 3p": 2, "the rest": 7}, "shares_of_the_highest_filled_state_percent": {"O 2p": 82, "Au 5d": 17, "the rest": 2}, "shares_of_the_lowest_empty_state_percent": {"O 2p": 50, "Au 5d": 41, "S 3p": 2, "the rest": 7}}, "ground_state": {"method": "r²SCAN", "program": "our DFT code", "energy_above_hull_meV_per_atom": 0, "magnetic_order": "none"}, "notes_on_the_results": {"notes": ["What a shell has below the lowest energy that is counted, as in the 2s bands of N, O and F, is left out, so its count can be short. That limit may run through a band here, so the marks and centres of S 3p may depend on it."]}, "run_times": {"this_property": ["Our DFT code, r²SCAN single point with density of states (40 atoms, 45 k-points, 330-point k-mesh for the density of states): 79 s on 16 vCPUs (AMD EPYC)."]}}